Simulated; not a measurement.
{"formula": "Sc2GeTe4", "space_group": "C2/m", "property": "point defect", "of": {"defect": "N on Te's site", "site": ["Te", "4i", 0.1211, 0, 0.4554]}, "method": {"name": "HSE06 supercell at one k-point, with the atoms held where r²SCAN+rVV10 left them after a search in PBEsol, and corrected for its size", "program": "VASP 6.6.1, with our DFT code for the band gap and the permittivities, and pydefect 0.10.1 for the correction"}, "notes": ["Only the nearest neighbours are listed, so longer bonds may be left out.", "A shallow level's depth isn't the hybrid's own, since the model takes its mass and permittivity from the study in r²SCAN.", "The remaining notes are on the crystal's structure and ground state.", "With spin–orbit coupling a gap in r²SCAN+rVV10 is usually too narrow, so it needn't be nearer the real one than the gap without."], "caution": "Some of these results are doubtful; see the notes after them.", "structure": {"cell": {"a": 15.418, "b": 4.139, "c": 7.21, "beta": 116.27}, "sites": [["Sc", "4i", 0.2596, 0, 0.2782], ["Ge", "2a", 0, 0, 0], ["Te", "4i", 0.1211, 0, 0.4554], ["Te", "4i", 0.3653, 0, 0.0242]], "relaxed_in": "r²SCAN+rVV10", "starting_structure": "a calculated one from the Alexandria database"}, "values": {"host_band_gap_eV": 0.8, "stable_charges": [0, -1], "transition_levels": [{"charges": "0/-1", "above_valence_band_eV": 0.0, "below_conduction_band_eV": 0.8, "kind": "shallow acceptor"}]}, "ground_state": {"method": "r²SCAN+rVV10", "program": "our DFT code", "energy_above_hull_meV_per_atom": 52, "magnetic_order": "none"}, "notes_on_the_results": {"notes": ["Charges from +1 to −1 were calculated, in a supercell of 56 atoms whose images lie 11.0 Å apart. There, at one mean-value k-point, away from Γ, VASP relaxed nine defect structures with PBEsol, and then, with r²SCAN+rVV10, the best at each charge that the defect held. A relaxation stops, often at its first step in the second functional, once it is predicted to gain under 4 meV more in the first or 8 meV in the second, and that gain is counted. One that runs out of steps may have up to 50 meV left. The size correction (after Kumagai and Oba) uses a static permittivity of 24 to 72 by axis. Of two sites it is on the one that is lowest at a charge of −1, by 0.94 eV in PBEsol. Its other charges were started only there, and on another site its levels may differ.", "VASP then ran HSE06 on two of the defect's structures and on the perfect cell, with the atoms held. Those are the states that were stable in r²SCAN or might become so, and the hybrid hasn't tested any other charge. The valence-band top is the perfect cell's highest level, moved by r²SCAN's step from its k-point to the true top, and the gap of 0.8 eV is HSE06's by our DFT code. These values leave out spin–orbit coupling, which narrows the ground state's gap by 0.12 eV.", "As the Fermi level rises through the gap, the defect's charge goes from 0 to −1. (0/−1) is shallow: no deeper state of its hole was found, and a hydrogen-like model with a calculated band mass of 0.59 free-electron masses binds it by under 0.01 eV. No positive state was found to be stable in the gap.", "Counting from the valence-band top, the study from r²SCAN+rVV10's energies, in the same gap, has (0/−1) shallow, under 0.01 eV from the valence-band top by a hydrogen-like model.", "At a charge of −1, it has 3 Sc at 1.99 to 2.01 Å, where Te had 3 Sc at 2.87 to 2.93 Å and 1 Ge at 2.97 Å (of which 1 Ge is now 3.77 Å away), and lies 1.0 Å off the site.", "In HSE06 some of the charge is in a band at a charge of 0, so that state is left out.", "These further numbers aren't settled. A state at a charge of 0 isn't counted, since some of the charge is in a band. If it is counted, then by HSE06's own states, at 0 and −1, (0/−1) lies 0.05 eV above the valence-band top. The energy of so spread a hole depends on the cell. At its one k-point, the perfect crystal's highest filled level lies 0.21 eV below the valence-band top, and the hole gains up to 0.08 eV by exchange with itself.", "The remaining notes are on the crystal's structure and ground state.", "In r²SCAN+rVV10, a gap as narrow as this crystal's is often half the real one, or less."], "on_the_method": {"known_error": "Only two deep acceptors' levels were checked, which were 0.06 and 0.13 eV deeper than measured."}}, "run_times": {"this_property": ["Our DFT code, r²SCAN single point, 2 runs (7 atoms): 8 s (48 k-points) and 14 s (200 k-points) on 4 vCPUs.", "Our DFT code, r²SCAN single point with band energies, 3 runs (7 atoms, 135 k-points): from 15 s (bands at 205 k-points) to 39 s (bands at 52 k-points) on 4 vCPUs, summing to 74 s.", "Our DFT code, HSE06 single point with band energies (7 atoms, 80 k-points, bands at 5 k-points): 1.9 min on 16 vCPUs (AMD EPYC).", "Our DFT code, r²SCAN single point with band energies (7 atoms, 108 k-points, bands at 4 k-points): 11 s on 4 vCPUs (AMD EPYC).", "Our DFT code, r²SCAN DFPT Γ-point phonons, permittivity and Born charges with their ground state (7 atoms, 135 k-points, 525-point k-mesh for the density and further k-points of its own for the field's response): 1.7 min on 16 vCPUs (Intel Xeon).", "pydefect, finite-size charge corrections, 9 runs: 2 to 3 s each on 4 vCPUs, summing to 19 s.", "Its runs, timed or not, include those on the perfect crystal, and the semilocal search for the defect's structures."]}}